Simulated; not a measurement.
{"formula": "NaI", "space_group": "Fm-3m", "property": "the electronic and static permittivities, Born charges and optical vibrations at Γ", "method": {"name": "the dielectric response, starting from the crystal as relaxed in PBE", "program": "our DFT code", "run_in": "PBE", "as_run": ["Our DFT code calculated the response to a field and the vibrations at Γ by perturbation theory in PBE, for the relaxed crystal."], "by_quantity": ["birefringence: PBE, of the electrons alone, at long wavelengths; in size", "refractive index: PBE, of the electrons alone, at long wavelengths"], "in_general": "Perturbation theory gives the electronic permittivity and, except in most magnets, the Born charges. Where it can't take the ground state's functional, another stands in. Harmonic vibrations give the ions' part. Against measurements, r²SCAN's electronic permittivity was typically 5% off (HSE06's 2%), at worst 31% high or 66% low, and the top frequency 3%. Across 120 crystals, r²SCAN's static permittivity was typically 4% off below 20, and 21% above. Our DFT code gives the electrons' response and force constants. A repeat uses VASP. Our own scripts take slopes where runs give only forces or Berry phases, impose symmetry and sum rules, find the modes, and apply Gonze and Lee's formulas."}, "notes": ["Our DFT code calculated the response to a field and the vibrations at Γ by perturbation theory in PBE, for the relaxed crystal."], "values": {"electronic_permittivity": 3.33, "static_permittivity": 8.3, "refractive_index": 1.825, "birefringence": 0, "lowest_optical_vibration_at_Γ_in_cm⁻¹": 103, "highest_vibration_at_Γ_without_the_longitudinal_shift_in_cm⁻¹": 103, "highest_vibration_at_Γ_with_the_longitudinal_shift_in_cm⁻¹": 163}, "structure": {"cell": {"a": 6.53}, "sites": [["Na", "4a", 0, 0, 0], ["I", "4b", 0.5, 0.5, 0.5]], "relaxed_in": "PBE", "starting_structure": "a measured one from the Crystallography Open Database"}, "notes_on_the_results": {"notes": ["Electronic permittivity ε∞, with the ions held: 3.33. Well below the gap and above the vibrations, the mean gives a refractive index of 1.825.", "Born charges in e, as means over directions: Na +1.21, I −1.21.", "Static permittivity, with the ions free and the cell held: 8.34. The ions' part comes from the vibration at 103 cm⁻¹, whose kinetic energy is 85% Na and 15% I.", "Optical vibrations at Γ, without the longitudinal shift, in cm⁻¹: 103* (×3). Those marked * are infrared-active. With the field that a long polar wave brings, the highest frequency in any direction is 163 cm⁻¹."]}, "run_times": {"this_calculation": ["Our DFT code, PBE DFPT Γ-point phonons, permittivity and Born charges with their ground state (2 atoms, 5×5×5 k-mesh, 6×6×6 k-mesh for the field's response in a reduced basis): 7 s on 4 vCPUs (Intel Xeon)."]}}